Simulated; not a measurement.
{"formula": "HfCo2P2", "space_group": "I4/mmm", "property": "Bader charges", "method": {"name": "r²SCAN, with Bader's analysis of the density", "program": "our DFT code", "known_error": "In our tests on over 100 crystals, our DFT code's and VASP's mean charges of an element differed by 0.01 e in the median, and by about 0.3 e at most, in perchlorates, where our DFT code's match a calculation with all the electrons."}, "notes": ["A Bader charge is not an oxidation state: in a salt it's usually smaller, and in an alloy it also counts how the atoms share the space.", "Our own script averages the atoms' charges, and gives any maximum of the density on a bond between two like atoms of a non-metal or metalloid to those atoms.", "Electrons between the atoms, as in an electride, count as an atom's unless the density has a maximum there.", "The values leave out spin–orbit coupling.", "The remaining notes are on the crystal's structure and ground state.", "r²SCAN puts the magnetic metals Cr, Fe and Co too low in energy beside many of their compounds, so one that has been made can seem unstable, most of all where that element is among its competing phases.", "r²SCAN can give a metal moments that are too large, or that the real one lacks, and can choose the wrong order."], "structure": {"cell": {"a": 3.679, "c": 9.204}, "sites": [["Hf", "2a", 0, 0, 0], ["Co", "4d", 0, 0.5, 0.25], ["P", "4e", 0, 0, 0.379]], "relaxed_in": "r²SCAN", "starting_structure": "a calculated one from the Alexandria database"}, "values": {"mean_charges_e": {"Hf": 1.81, "Co": -0.07, "P": -0.84}, "mean_basin_volumes_Å3": {"Hf": 12.7, "Co": 10.4, "P": 14.4}}, "ground_state": {"method": "r²SCAN", "program": "our DFT code", "energy_above_hull_meV_per_atom": 61, "magnetic_order": "antiferromagnetic"}, "run_times": {"this_property": ["Our DFT code, r²SCAN single point with Bader charges (10 atoms, 784 k-points, spin-polarised): 23 s on 16 vCPUs (AMD EPYC)."]}}